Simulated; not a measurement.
{"formula": "Tl2MnCl2F2", "space_group": "I4/mmm", "property": "magnetic ground state among collinear orders", "method": {"name": "r²SCAN+U+rVV10 (U = 1.7 eV on Mn)", "program": "dft", "known_error": "On oxides and halides with a U in our tests, it told rightly whether a magnet has a net moment or is an antiferromagnet in 158 of 184, missed measured ordered moments by 0.3 μB on average, and gave an order to 10 of 11 that really have none. Its competing phases and elements may have used any of our builds. Put on one zero, their energies agreed within 0.13 meV per atom in nine of ten, but about one magnetic run in fifty ended in another state."}, "notes": ["The moments are spins alone, and a site's is that within a sphere whose radius is about 0.4 of its atom's shortest bond.", "The values with spin–orbit coupling rest on a further run, with no atom moved and the spins started along c. All the others leave it out.", "In our tests on five chlorides and bromides, the gap in r²SCAN with a U was up to 1.5 eV too narrow. We have tested no fluoride, whose gap may be several eV too narrow.", "With spin–orbit coupling a gap in r²SCAN+U+rVV10 is usually too narrow, so it needn't be nearer the real one than the gap without."], "caution": "Some of these results are doubtful; see the notes after them.", "structure": {"cell": {"a": 4.37, "c": 15.586}, "sites": [["Tl", "4e", 0, 0, 0.3699], ["Mn", "2a", 0, 0, 0], ["Cl", "4e", 0, 0, 0.1625], ["F", "4c", 0, 0.5, 0]], "relaxed_in": "r²SCAN+U+rVV10 (U = 1.7 eV on Mn)", "starting_structure": "a calculated one from the Alexandria database"}, "values": {"magnetic_order": "antiferromagnetic", "kind_of_order_is_decided_in_this_method": true, "net_moment_μB_per_formula_unit": 0.0, "site_moments_μB": {"Mn": [4.29, -4.29]}, "with_spin_orbit": {"sizes_of_spin_moments_μB": {"Mn": 4.29}}, "without_it_on_the_same_k_points": {"sizes_of_spin_moments_μB": {"Mn": 4.29}}, "list_of_orders": [{"order": "the ground state's order (spins opposed in all of the Mn–Mn pairs at 4.37 Å and half at 8.39 Å)", "energy_meV_per_magnetic_atom": -13.6}, {"order": "spins opposed in half of the Mn–Mn pairs at 4.37 Å and half at 8.39 Å", "energy_meV_per_magnetic_atom": -7.2}, {"order": "spins opposed in none of the Mn–Mn pairs at 4.37 Å and all at 8.39 Å", "energy_meV_per_magnetic_atom": -0.5}, {"order": "parallel spins", "energy_meV_per_magnetic_atom": 0}]}, "ground_state": {"method": "r²SCAN+U+rVV10", "program": "dft", "energy_above_hull_meV_per_atom": 28}, "notes_on_the_results": {"notes": ["By their coarse meshes of k-points, the list's energies can be several meV off.", "Spins are opposed in all of the Mn–Mn pairs at 4.37 Å and in none at 6.18 Å. The spins form alternating (110) layers, 3.1 Å apart. The pairs that F bridges at over 140° are Mn–F–Mn at 4.37 Å (180°), all opposed.", "This is the lowest state found from four collinear starts. The list's distances and energies, per Mn, are from rougher runs with fewer k-points, on the structure relaxed from parallel spins. With the two compared states relaxed and with the full k-points, this state lies 13.6 meV per Mn below parallel spins."]}}